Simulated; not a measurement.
{"property": "capture of carriers at a defect's level", "host": "wurtzite AlN", "formula": "AlN", "space_group": "P6_3mc", "defect": "C on a site of N next to Ga on a site of Al", "symbol": "C_N–Ga_Al", "level": "(+1/0)", "series": ["Capture at the levels of C_N–Ga_Al in wurtzite AlN", "Capture at the (+1/0) level of C_N in wurtzite AlN, alone and with a neighbouring defect", "Capture at the (+1/0) level of Ga_Al in wurtzite AlN, alone and with a neighbouring defect"], "method": "Every value is calculated by DFT, and not measured, in our plane-wave PAW DFT code. Each is under its method's name: the screened hybrid HSE06; DD-r²SCAN, which is r²SCAN with a share of 1/ε∞ = 0.236 of unscreened exact exchange; the middle-range hybrid HISS; or plain r²SCAN, whose gap is too narrow. The cell has 160 sites, on r²SCAN's lattice, with one mean-value k-point and smooth cutoffs centred on 480 eV (HSE06 and HISS) and 510 eV (DD-r²SCAN and r²SCAN). Each charge's start came from a search of many sites, shapes and spins in r²SCAN and HSE06, on an earlier build. HSE06 relaxed those starts. To find two states that a downhill path joins, one charge's structure is then given the other charge and relaxed. Each method relaxed both states at those spins, and followed each along the line through the minima, with closed shells kept unpolarised. Lower electronic states were searched for at both minima's structures, and not at the other points. The points take a looser SCF tolerance than the default, which moved a test's energy by under 0.2 meV. Where the carrier leaves its orbital on the defect, the difference of the two curves is extended as a straight line. Levels have Kumagai and Oba's correction (Phys. Rev. B 89, 195205), and count from that method's own band edges. The ions beyond the cell are added, as a second vibration that a point charge displaces, to the relaxation energies, Huang–Rhys factors, light, barriers and cross-sections. Cross-sections follow Alkauskas, Yan and Van de Walle (Phys. Rev. B 90, 075202), on each method's anharmonic curves. All take HSE06's electron–phonon coupling with the bands within 26 meV of the edge, uncorrected for the cell's charge, and a point charge's Sommerfeld factor at HSE06's harmonic mean mass. That analysis is by our own code. There is no spin–orbit coupling, dispersion term, vibrational entropy or narrowing of the gap by vibrations.", "lab_check": {"result": "This kind missed most of the marks that were set before it was compared with measurements. Only its levels passed. The figures are HSE06's, mostly for Si, Ge and GaN, and no gate oxide or silicon nitride was checked.", "levels": "Passed in HSE06 and DD-r²SCAN, and missed in the other two. 55 of 57 were found, and missed by 0.13 eV on average (10% of the gap), and by up to 0.67. DD-r²SCAN's missed by 0.13, HISS's by 0.18 and r²SCAN's by 0.28. Differences within a host missed by 0.14 eV, which is 90% of their mean size, though those over 0.2 eV had the right sign in 93% of pairs. The only three in oxides (Ga₂O₃ and ZnO) were all about 0.4 eV too shallow (34 to 71% of their depth). HSE06's gaps of GaN and AlN are 8% too narrow, and the other hybrids' 5 to 16% too wide. Oxides' gaps may be further off.", "relaxation_energies": "Missed. 20 were too large by 0.17 eV on average (53% of the measured mean), as an offset and not a factor, and the other hybrids' were larger still. In GaN about 0.07 eV of that comes from how the measured ones are defined. Changes within a host were good to 28%, and those over 0.1 eV had the right sign in 96% of pairs. Ten phonon energies were 37% too low, largely as they leave out the ions beyond the cell.", "light": "Missed. All 16 energies were too low, by 0.45 eV on average (17%; DD-r²SCAN's missed by 12% and HISS's by 11%) and by up to 1.3 in ZnO, though changes over 0.2 eV within a host all had the right sign. Ten widths in GaN were within 11% on average, but their order was unreliable.", "cross_sections": "Missed badly. 30 of 44 got a value. The 16 that release under three times their relaxation energy were off by a median factor of 10, and by up to 10⁵. The other 14 were off by a median factor of about 6,000, and by up to 10¹⁰ or more, nearly all too low, as were all 7 at attractive centres.", "barriers": "Missed. The cross-sections' own had a value for only 11, which missed by 0.02 eV on average, or as much as their size. Of the 16 classical barriers on the curves, 8 were under 0.1 eV, and the rest were 0.12 to 2.3 eV. So a high barrier or a small cross-section here doesn't show that the real capture is slow."}, "known_error": "A random sample, of 69 levels of 25 defects, was repeated in HSE06 in a cell about twice as large, at one k-point. In gaps over 2 eV the levels moved by 0.3% of the gap on average, the relaxation energies by 1.5% of their mean and the barriers by 5% of theirs. In narrower gaps those were 1.3%, 7% and 27%, the last mostly in a few cases. Cross-sections typically moved under twofold, but at worst by over 10⁵ (in Ge). By the later, fuller set of those repeats, about one in nine distances between the minima, and one in seven Huang–Rhys factors, moved by 10% or more. Searching 26 crossings in all coordinates changed their barriers by about 20% of their mean, and lowered 5 by over 0.1 eV. In a small cell, VASP's HSE06 repeated 172 sums of the two relaxation energies to 0.3% of their mean in the wider gaps, and to 0.5% in the narrower. In one more it ended in another electronic state, and was 55% higher. A barrier that rests on an extended curve is rough. Searching 61 defects again, with three times the random moves, found a lower state at 7 of their 183 stable charges (4%).", "definitions": "Q is the mass-weighted distance along the straight line from the higher charge's minimum (x = 0) to the lower's (x = 1). A charge's relaxation energy is its energy at the other's structure above its own minimum. Its phonon energy is from the cell's curvature along Q about that minimum, and its Huang–Rhys factor counts the phonons in its relaxation. A barrier on the curves is the least classical energy at which the two states meet, with the carrier at its band's edge. Tunnelling or a crossing off the line can make a real activation energy far lower, and a repulsive centre's field adds to it. Marcus's is (released − λ)²/4λ, for the mean relaxation energy λ, where the two are within twofold. A capture is inverted if it releases more than the final charge's relaxation energy. Light's energies are vertical ones, between the level and that band's edge. They're given where they lie in the gap and both charges keep the carrier on the defect, and don't show that it glows. A width is at half height, for a Gaussian. It takes one vibration along the line for all those in the cell, and so is narrower than they would give wherever soft and stiff ones both take part. A cross-section is for direct capture by many phonons alone, into one final structure, and is the coefficient over √(3kT/m), with the density-of-states mass. It leaves out capture through excited or hydrogen-like states, other vibrations, Auger capture and light, so a real one can be far larger. The carrier is taken to be in its band, though many oxides trap holes by themselves. A host's atom between the sites, with an empty site beside it, has sometimes just swung aside by about 1 Å, with its bonds whole. A small v is a vacancy.", "band_gap_eV": {"HSE06": 5.59, "DD-r²SCAN": 6.65, "HISS": 6.62, "r²SCAN": 4.91}, "level_above_valence_band_eV": {"HSE06": 0.7, "DD-r²SCAN": 1.17, "HISS": 1.11, "r²SCAN": 0.25}, "distance_between_the_minima_u½Å": {"HSE06": 1.44, "DD-r²SCAN": 1.52, "HISS": 1.56, "r²SCAN": 1.29}, "longest_move_of_an_atom_Å": {"HSE06": 0.14, "DD-r²SCAN": 0.15, "HISS": 0.16, "r²SCAN": 0.11}, "part_of_each_relaxation_energy_from_ions_beyond_the_cell_eV": 0.2, "states": [{"charge": 1, "net_spin_μB": 2, "structure_in_HSE06": "One C lies on a 4-fold site of N, with 3 Al at 1.97 to 2.15 Å and 1 Ga at 2.01 Å. One Ga lies on a 4-fold site of Al, with 3 N at 1.90 to 1.94 Å and 1 C at 2.01 Å. Those two atoms are 2.01 Å apart.", "relaxation_energy_eV": {"HSE06": 0.66, "DD-r²SCAN": 0.74, "HISS": 0.82, "r²SCAN": 0.52}, "phonon_energy_meV": {"HSE06": 43, "DD-r²SCAN": 44, "HISS": 46, "r²SCAN": 41}, "Huang_Rhys_factor": {"HSE06": 12.0, "DD-r²SCAN": 14.0, "HISS": 15.0, "r²SCAN": 9.4}}, {"charge": 0, "net_spin_μB": 1, "structure_in_HSE06": "One C lies on a 4-fold site of N, with 1 Ga at 1.93 Å and 3 Al at 1.94 to 2.05 Å. One Ga lies on a 4-fold site of Al, with 1 C at 1.93 Å and 3 N at 1.95 to 1.96 Å. Those two atoms are 1.93 Å apart.", "relaxation_energy_eV": {"HSE06": 0.78, "DD-r²SCAN": 0.87, "HISS": 0.94, "r²SCAN": 0.65}, "phonon_energy_meV": {"HSE06": 49, "DD-r²SCAN": 51, "HISS": 52, "r²SCAN": 48}, "Huang_Rhys_factor": {"HSE06": 13.0, "DD-r²SCAN": 15.0, "HISS": 16.0, "r²SCAN": 11.0}}], "electron_capture": {"reaction": "C_N–Ga_Al(+1) + e⁻ → C_N–Ga_Al(0)", "centre": "attractive", "energy_released_eV": {"HSE06": 4.89, "DD-r²SCAN": 5.47, "HISS": 5.5, "r²SCAN": 4.65}, "barrier_rests_on_an_extended_curve_in": "HSE06, DD-r²SCAN, HISS and r²SCAN", "barrier_on_the_curves_eV": {"HSE06": "over 2.5", "DD-r²SCAN": "over 2.5", "HISS": "over 2.5", "r²SCAN": "over 2.5"}, "Marcus's_barrier_eV": {"HSE06": "over 2.5", "DD-r²SCAN": "over 2.5", "HISS": "over 2.5", "r²SCAN": "over 2.5"}, "emitted_light_eV": {"HSE06": 4.12, "DD-r²SCAN": 4.61, "HISS": 4.56, "r²SCAN": 4.01}, "its_width_at_0_K_eV": {"HSE06": 0.54, "DD-r²SCAN": 0.56, "HISS": 0.58, "r²SCAN": 0.51}, "absorbed_light_that_frees_the_carrier_eV": {"HSE06": 5.55, "DD-r²SCAN": 6.21, "HISS": 6.32}, "doubts_on_the_cross_section": "In HSE06 the capture releases over three times its relaxation energy, where one vibration gives far too little, and other routes usually take over. An attractive centre often captures much faster through its hydrogen-like states.", "direct_multiphonon_cross_section_at_300_K_cm²": {"HSE06": "under 1e-24", "DD-r²SCAN": "under 1e-24", "HISS": "under 1e-24", "r²SCAN": "under 1e-24"}, "in_HSE06": {"coupling_eV_per_u½Å": 0.0057, "coupling_taken_at": "C_N–Ga_Al(0)", "Sommerfeld_factor_at_300_K": 11.0}}, "hole_capture": {"reaction": "C_N–Ga_Al(0) + h⁺ → C_N–Ga_Al(+1)", "centre": "neutral", "energy_released_eV": {"HSE06": 0.7, "DD-r²SCAN": 1.17, "HISS": 1.11, "r²SCAN": 0.25}, "barrier_rests_on_an_extended_curve_in": "HSE06, DD-r²SCAN and HISS", "barrier_on_the_curves_eV": {"HSE06": 0.0, "DD-r²SCAN": 0.09, "HISS": 0.04, "r²SCAN": 0.04}, "Marcus's_barrier_eV": {"HSE06": 0.0, "DD-r²SCAN": 0.04, "HISS": 0.02, "r²SCAN": 0.05}, "emitted_light_eV": {"DD-r²SCAN": 0.44, "HISS": 0.3}, "absorbed_light_that_frees_the_carrier_eV": {"HSE06": 1.48, "DD-r²SCAN": 2.04, "HISS": 2.06, "r²SCAN": 0.9}, "direct_multiphonon_cross_section_at_300_K_cm²": {"HSE06": 4e-15, "DD-r²SCAN": 9.1e-16, "HISS": 2.2e-15, "r²SCAN": 1e-15}, "its_range_among_the_hybrids_in_decades": 0.6, "in_HSE06": {"coupling_eV_per_u½Å": 0.024, "coupling_taken_at": "C_N–Ga_Al(+1)", "Sommerfeld_factor_at_300_K": 1.0, "coefficient_at_300_K_cm³_per_s": 3.7e-08, "cross_section_cm²": {"150 K": 5.8e-15, "450 K": 3e-15}, "its_activation_energy_near_300_K_eV": -0.02}}, "agreement_between_methods": {"the_level_lies": {"in the gap's lower half": "HSE06, DD-r²SCAN, HISS and r²SCAN"}, "the_lower_barrier_on_the_curves_is": {"the hole's": "HSE06, DD-r²SCAN, HISS and r²SCAN"}, "the_electron's_capture_is": {"inverted": "HSE06, DD-r²SCAN, HISS and r²SCAN"}, "the_hole's_capture_is": {"inverted": "HSE06, DD-r²SCAN and HISS", "not inverted": "r²SCAN"}, "range_of_λ_among_the_hybrids_as_percent_of_its_mean": 21}, "atoms_in_HSE06": {"orbital_that_takes_the_carrier": "By Löwdin's projections at x = 0.5 and one k-point, which can make like atoms differ, it has 50% on C1 (mostly p), 8% on N2 (mostly p) and 5% on Al2 (mostly p), and 3% on the half of the atoms that is furthest from the defect.", "bonds_and_near_distances_that_change_most_Å_from_+1_to_0": ["Al2–C1 2.083 → 1.949", "Al3–C1 2.149 → 2.047", "C1–Ga1 2.008 → 1.933", "N1–Ga1 1.899 → 1.951", "Al2–N4 1.865 → 1.916", "Al1–C1 1.973 → 1.938"], "columns": "atom | place at x = 0, in Å from the defect's middle | move to x = 1, in Å | moments at x = 0 and 1, in μB | Bader charges likewise", "nearest_atoms": ["C1 | -0.80 0.54 -0.29 | -0.03 -0.05 0.03 | 1.01 0.50 | -1.70 -2.19", "Ga1 | 0.80 -0.54 0.29 | -0.03 0.09 0.01 | 0.08 0.03 | 1.60 1.58", "N1 | 0.75 -2.33 -0.35 | 0.00 0.03 0.02 | 0.00 0.00 | -2.27 -2.29", "N2 | 2.31 0.48 -0.35 | 0.04 0.01 0.01 | 0.07 0.00 | -2.23 -2.29", "N3 | 0.73 -0.44 2.22 | 0.02 0.00 0.03 | 0.06 0.02 | -2.25 -2.29", "Al1 | -0.86 2.42 0.29 | 0.04 -0.07 -0.03 | 0.06 0.04 | 2.46 2.46", "Al2 | -2.49 -0.52 0.30 | 0.05 0.04 -0.07 | 0.11 0.05 | 2.45 2.46", "Al3 | -0.81 0.48 -2.44 | -0.05 -0.01 0.13 | 0.11 0.10 | 2.45 2.45", "N4 | -2.38 -0.43 2.16 | 0.00 0.00 -0.02 | 0.06 0.05 | -2.45 -2.45", "N5 | -3.93 0.47 -0.33 | -0.04 -0.01 -0.01 | 0.05 0.00 | -2.46 -2.49"]}, "curves_in_HSE06": {"columns": "x | Q in u½Å | the cell's energy in eV above its own minimum, of C_N–Ga_Al(+1) | of C_N–Ga_Al(0). Brackets mark a point that the curve leaves out, as one charge's electrons are changing their state there or before it, and a dash one that wasn't obtained.", "points": ["-2.40 | -3.45 | 2.593 | –", "-1.75 | -2.52 | 1.395 | –", "-1.14 | -1.64 | 0.598 | –", "-0.55 | -0.79 | 0.140 | (1.330)", "0.00 | 0.00 | 0.000 | 0.576", "0.25 | 0.36 | 0.029 | 0.328", "0.50 | 0.72 | 0.115 | 0.147", "0.75 | 1.08 | 0.258 | 0.037", "1.00 | 1.44 | 0.456 | 0.000", "1.49 | 2.14 | (0.877) | 0.146", "1.98 | 2.85 | – | 0.609", "2.47 | 3.56 | – | 1.410", "2.98 | 4.29 | – | 2.611"]}, "host_crystal": {"primitive_cell_Å": ["3.1071 0.0000 0.0000", "-1.5536 2.6908 0.0000", "0.0000 0.0000 4.9789"], "supercell_matrix": [[-4, 0, 0], [1, -2, 2], [2, 5, 0]], "nearest_image_Å": 12.4, "means_over_directions_in_r²SCAN": {"optical_permittivity": 4.24, "static_permittivity": 8.23, "mean_longitudinal_optical_phonon_meV": 113}, "masses_of_one_band_and_valley_in_HSE06": {"electron": {"density_of_states": 0.3, "harmonic_mean": 0.3}, "hole": {"density_of_states": 1.6, "harmonic_mean": 0.64}}}, "run_times": ["HSE06 relaxation and search for lower electronic states in our DFT code, 3 runs (160 atoms): 27 to 38 s each on one H100.", "HSE06 in our DFT code: both charges' relaxations, the points of both curves, and the searches for lower electronic states (160 atoms): 178 s on one H100.", "HSE06 relaxation of the perfect supercell, and band edges in the primitive cell, in our DFT code (160 atoms): 16 s on one H200.", "HSE06 electron–phonon couplings with the band edges in our DFT code (160 atoms): 109 s on one H100.", "DD-r²SCAN in our DFT code: both charges' relaxations, the points of both curves, and the searches for lower electronic states (160 atoms): 220 s on one H100.", "DD-r²SCAN relaxation of the perfect supercell, and band edges in the primitive cell, in our DFT code (160 atoms): 17 s on one H200.", "HISS in our DFT code: both charges' relaxations, the points of both curves, and the searches for lower electronic states (160 atoms): 348 s on one H100.", "HISS relaxation of the perfect supercell, and band edges in the primitive cell, in our DFT code (160 atoms): 34 s on one H200.", "r²SCAN in our DFT code: both charges' relaxations, the points of both curves, and the searches for lower electronic states (160 atoms): 803 s on 32 vCPUs (AMD EPYC 9755).", "r²SCAN relaxation of the perfect supercell, and band edges in the primitive cell, in our DFT code (160 atoms): 12 s on one H200."]}